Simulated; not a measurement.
{"formula": "Ag2GeTe3", "space_group": "Cmc2_1", "property": "electronic permittivity and Born charges", "method": {"name": "HSE06 perturbation theory, with the ions held, on the structure from r²SCAN+rVV10", "program": "dft", "known_error": "In our tests of HSE06 on 19 crystals without moments, the electronic permittivity was typically 2% from the measured one, and at worst 35% too low."}, "notes": ["The structure's stability wasn't tested in HSE06.", "The remaining notes are on the crystal's structure and ground state.", "The ground state's two gaps alone don't show whether spin–orbit coupling has inverted the bands.", "r²SCAN+rVV10 puts Cu's and Ag's filled d levels too high, so such a compound's gap is typically 0.6 to 1.1 eV too narrow, and can close.", "With spin–orbit coupling a gap in r²SCAN+rVV10 is usually too narrow, unless the bands are inverted, so it needn't be nearer the real one than the gap without."], "caution": "Some of these results are doubtful; see the notes after them.", "structure": {"cell": {"a": 13.237, "b": 7.665, "c": 7.277}, "sites": [["Ag", "8b", 0.1619, 0.1603, 0], ["Ge", "4a", 0, 0.3379, 0.4751], ["Te", "4a", 0, 0.3388, 0.8473], ["Te", "8b", 0.1621, 0.1807, 0.3775]], "relaxed_in": "r²SCAN+rVV10", "starting_structure": "a calculated one from the Alexandria database"}, "values": {"electronic_permittivity": null, "refractive_index": null, "principal_refractive_indices": null, "birefringence": null, "reflectance_below_the_gap": null, "electronic_polarisability_Å3_per_formula_unit": null, "electronic_permittivity_tensor": null, "born_charges_e": null}, "ground_state": {"method": "r²SCAN+rVV10", "program": "dft", "energy_above_hull_meV_per_atom": 19, "magnetic_order": "none"}, "notes_on_the_results": {"notes": ["The numbers that follow are only as calculated, and are too unsure to count as results. The response to a field didn't converge with the k-points of our usual mesh, and no finer one was run.", "Electronic permittivity ε∞, with the ions held: 9.17 along a, 9.38 along b and 10.36 along c, with a mean of 9.64. Well below the gap and above the vibrations, the mean gives a refractive index of 3.105, and the birefringence is 0.190.", "Born charges in e, as means over directions: Ag +1.08 (principal values +0.86, +1.16 and +1.21), Ge +2.53 (principal values +2.19, +2.32 and +3.07), Te1 −1.62 (principal values −3.02, −0.99 and −0.86), Te2 −1.53 (principal values −1.82, −1.49 and −1.29).", "Where the gap without exact exchange is narrow or closed, as it is here, HSE06's electronic permittivity can be far off.", "Spin–orbit coupling more than halves the gap in r²SCAN+rVV10, so these values, which leave it out, may be far off.", "The remaining notes are on the crystal's structure and ground state.", "Another structure of this formula, one from our own calculations in space group Cc, lies 6 meV per atom below the crystal."]}, "run_times": {"this_property": ["HSE06 single point (12 atoms, 3×3×3 k-mesh): 38 s on 16 vCPUs (Intel Xeon).", "HSE06 DFPT permittivity and Born charges with their ground state (12 atoms, 3×3×3 k-mesh): 25 min on 32 vCPUs (Intel Xeon).", "Together these used 13 vCPU-hours."]}}